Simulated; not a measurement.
{"material": "amorphous Si₅₃Al₄₇ oxynitride with 25% N", "nominal_atomic_percent": {"Al": 18.3, "N": 15.27, "O": 45.8, "Si": 20.63}, "how_its_cells_were_made": "The learned potential PET-MAD-S 1.6 cooled 6 melts of about 101 atoms (starting temperature 3600 to 4300 K) at 80 to 94 K/ps, with its pressure corrected to DFT's, to 45% of their starting temperature, and then to 300 K in a few ps. VASP, in r²SCAN+rVV10 without spin, then relaxed each glass's atoms and volume at 0 K. Springs kept the hot anions from pairing. So fast a quench leaves more disorder than a real glass has, and the composition may really crystallise or unmix.", "cells": 6, "density": {"method": "The volume that VASP's r²SCAN+rVV10 gave after the learned potential's quench.", "known_error": "It was 4% from the measured density (root mean square) in 45 oxide glasses and dense films.", "g_per_cm3": 2.82}, "thermal_conductivity": {"method": "Calculated by the harmonic theory of Allen and Feldman, in r²SCAN+rVV10 without spin, by our plane-wave PAW DFT code. That relaxed each cell's atoms again at its volume, to 0.003 eV/Å, and found its force constants by perturbation theory, at 500 eV and Γ. They were interpolated to 4×4×4 wavevectors, with the long-ranged forces of the Born charges. A mode's diffusivity sums its couplings to the others by the heat flux, and we gave that sum's delta function a Gaussian's standard deviation of 1.6 meV, which is four spacings of the lower half of the modes. The modes have Bose–Einstein statistics, and the structure is frozen at every temperature. Anharmonicity, the long free paths of sound waves, any electrons' heat and a film's interfaces are left out.", "known_error": "It usually reads low, and it failed its check on films. For about 55 bulk oxide glasses at room temperature, it gave a median 0.8 of the measured value, and 0.65 to 1.1 for eight in ten. About a quarter of those were measured as diffusivities, which we multiplied by our own heat capacities. For 19 oxide and nitride films the median was 0.8 too, but that range was 0.5 to 1.6, and it predicted the changes between one laboratory's films no better than assuming none. In–Zn and In–Ga–Zn oxides read 0.45 to 0.75, and no oxide of Hf or Zr could be checked. Other temperatures are nearly unchecked, and the cold values can be much lower still, as Si₃N₄'s was at 100 K.", "numerical_tests": "In tests on three to fourteen oxide cells each, other k-points, a higher cutoff or HSE06 moved the value at 300 K by under 2%. Twice the atoms moved Al₂O₃'s by 2%, and SiO₂'s by −1 ± 8%. VASP's force constants, with our own sum, agreed within 3% in two cells.", "cautions": ["Some of these results are doubtful; see the notes after them."], "at_300_k_w_per_m_k": 1.17, "its_standard_error_over_the_cells": 0.04, "by_cell_at_300_k_w_per_m_k": {"1": 1.28, "2": 1.12, "3": 1.33, "4": 1.07, "5": 1.12, "6": 1.12}, "thermal_diffusivity_at_300_k_mm2_per_s": 0.558, "by_temperature_w_per_m_k": {"100 K": 0.483, "150 K": 0.739, "200 K": 0.93, "250 K": 1.07, "300 K": 1.17, "400 K": 1.31, "500 K": 1.4, "600 K": 1.45}, "notes_on_the_results": {"cautions": ["In cell 3, halving or doubling the Gaussian changes the value at 100 K by 12%."]}}, "minimum_thermal_conductivity": {"method": "Cahill and Pohl's formula, for comparison, with the speeds of sound from Voigt's averages of VASP's r²SCAN+rVV10 elastic constants. For those a learned potential proposed how the ions follow a strain.", "known_error": "For about 75 oxides and nitrides, the value at 300 K was a median 1.0 times the measured one, and 0.7 to 1.6 for eight in ten. Such cells' Young's moduli average about a fifth under the measured ones, so the speeds are probably a tenth low.", "longitudinal_and_transverse_speeds_km_per_s": [7.87, 4.45], "at_300_k_w_per_m_k": 1.4, "at_high_temperature_w_per_m_k": 1.8}, "thermodynamics": {"method": "Our harmonic sums over the same r²SCAN+rVV10 modes of our DFT code, at constant volume.", "known_error": "They weren't checked against measurements. They leave out anharmonicity, expansion, the glass transition and the configurational entropy.", "heat_capacity_j_per_g_k": {"100 K": 0.222, "150 K": 0.383, "200 K": 0.526, "250 K": 0.646, "300 K": 0.745, "400 K": 0.891, "500 K": 0.986, "600 K": 1.05}, "vibrational_entropy_at_300_k_j_per_k_and_mole_of_atoms": 12.6, "zero_point_energy_mev_per_atom": 100.0}, "vibrations": {"method": "Our sums over the same harmonic r²SCAN+rVV10 modes and Allen–Feldman diffusivities of our DFT code, with the cells pooled. A participation ratio is 1 where all atoms share a mode's energy equally.", "known_error": "They weren't checked against measurements. In four cells of various glasses, VASP's wavenumbers agreed within about 5 cm⁻¹ (root mean square). So small a cell describes the lowest band poorly, and overstates a localised mode's participation ratio.", "columns": ["per cent of the modes", "their mean diffusivity in mm²/s", "per cent of the conductivity at 300 K", "their mean participation ratio at Γ", "per cent of the infrared intensity at Γ, by the Born charges of every cell"], "by_wavenumber_per_cm": {"0 to 100": [2.6, 1.311, 10.0, 0.35, 0.2], "100 to 200": [10.4, 0.789, 23.2, 0.47, 1.1], "200 to 300": [13.6, 0.646, 23.1, 0.47, 2.6], "300 to 400": [13.7, 0.555, 18.0, 0.48, 5.5], "400 to 500": [11.4, 0.453, 10.7, 0.46, 8.3], "500 to 600": [9.2, 0.395, 6.3, 0.4, 8.6], "600 to 700": [8.2, 0.318, 3.7, 0.35, 10.1], "700 to 800": [8.2, 0.231, 2.1, 0.28, 13.5], "800 to 900": [6.8, 0.202, 1.2, 0.19, 14.6], "900 to 1000": [5.4, 0.177, 0.6, 0.13, 13.1], "1000 to 1100": [6.2, 0.21, 0.6, 0.14, 14.3], "1100 to 1200": [3.5, 0.227, 0.3, 0.09, 6.9], "1200 to 1300": [0.7, 0.092, 0.0, 0.04, 1.1]}}, "dielectric_response": {"method": "Perturbation theory in r²SCAN+rVV10 by our DFT code, on a shifted 2×2×2 mesh, with the ions' part from the harmonic modes at Γ. One soft mode can dominate that part in a cell, so these are medians over every cell.", "known_error": "These weren't themselves checked against measurements. In 356 oxide cells both constants were a median 2% above those of a method in VASP, whose static constant erred by about 25% against measured oxides. That one was 1.6 to 1.8 times too high for five of nine films with much La or Zr, and only 0.4 to 0.6 of the four highest measured constants, those of Nb₂O₅, SrTa₂O₆, LaLuO₃ and a bismuth borate.", "electronic_dielectric_constant": 2.85, "static_dielectric_constant": 6.63, "mean_born_charges_e": {"Al": 2.71, "N": -2.14, "O": -1.81, "Si": 3.2}}, "run_times": ["r²SCAN+rVV10 relaxation, perturbation theory with a field and Allen–Feldman sums in our DFT code, 6 runs (100 to 103 atoms): 220 to 467 s each on 16 vCPUs (AMD EPYC)."]}